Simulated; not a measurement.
{"formula": "Sc6InP2S3", "space_group": "C2/m", "property": "optical response and colour of a metal", "method": {"name": "r²SCAN", "program": "dft", "known_error": "In our tests on 21 metals, its reflectance near 633 nm missed the measured one by 4 percentage points in the median, but by 19 to 28 in copper, TiN and AuAl₂, and in an earlier test by 38 in VN."}, "notes": ["The spectrum is that of independent particles, without local fields or spin–orbit coupling. The free electrons' damping isn't calculated, but taken as 0.1 eV. The transitions between bands are smeared by 0.1 eV, and their lifetimes, which would smooth peaks and dips, are left out.", "A reflectance is a flat surface's at normal incidence, and the colour is that of its mirror reflection in daylight. They and ε are means over polarisations. The film is free-standing and has that mean ε, and the sunlight is AM1.5G. The sphere is far smaller than the wavelength, and a value for a range is a mean over photon energy.", "The lowest plasmon is taken as the first energy at which ε₁ rises through zero with an ε₂ under 2, or under 5 if that zero is sharp. The strongest peak of energy loss can lie far higher. Over 8 eV ε₁ often grazes zero, so the plasmon can be many eV wide, and another zero could have counted. Its energy hasn't been tested against measurement."], "values": {"unscreened_plasma_energy_of_free_electrons_eV": 3.18, "least_unscreened_plasma_energy_over_polarisations_eV": 2.91, "polarisation_of_plasmon_and_onset": "in the direction in which the crystal conducts best", "lowest_plasmon_eV": 17.88, "interband_onset_eV": null, "reflectance_percent": {"450 nm": 34, "550 nm": 39, "633 nm": 44, "650 nm": 44}, "permittivity_at_633_nm": {"ε1": 0.32, "ε2": 12}, "interband_ε2": {"0.5 eV": 33, "0.75 eV": 24, "1 eV": 19, "1.25 eV": 15, "1.5 eV": 15, "2 eV": 11, "3 eV": 6.6, "5 eV": 7.5}, "colour_CIELAB": {"L*": 69, "a*": 3, "b*": 7, "C*": 7}, "sunlight_absorbed_by_an_opaque_piece_percent": 53, "daylight_through_a_10_nm_film_percent": 43, "width_of_hyperbolic_range_eV": 0.0, "absorption_of_a_small_sphere_in_water_um2_per_um3": {"400 to 700 nm": 22, "700 to 1350 nm": 9.0}, "mean_interband_ε2_from_800_to_2500_nm": 20}, "structure": {"cell": {"a": 16.6, "b": 3.716, "c": 7.72, "beta": 103.86}, "sites": [["Sc", "4i", 0.1717, 0, 0.5763], ["Sc", "4i", 0.1737, 0, 0.0949], ["Sc", "4i", 0.499, 0, 0.7263], ["In", "2a", 0, 0, 0], ["P", "4i", 0.3333, 0, 0.666], ["S", "2c", 0, 0, 0.5], ["S", "4i", 0.3329, 0, 0.1701]], "relaxed_in": "r²SCAN", "starting_structure": "a calculated one from the Alexandria database"}, "ground_state": {"method": "r²SCAN", "program": "dft", "energy_above_hull_meV_per_atom": 102, "magnetic_order": "none"}, "notes_on_the_results": {"notes": ["The free electrons' plasma energy is 3.18 eV (3.3 along b, 3.3 at 48° from c and 2.9 at 35° from a). The plasmon is given for light polarised in the direction in which the crystal conducts best. That polarisation's ε₁ first rises through zero at 1.80 eV, but with an ε₂ of 9.9 that is too damped to count as a plasmon. The lowest zero that is sharp, or has little loss, is the plasmon at 17.88 eV.", "For light polarised in the direction in which the crystal conducts best, the ε₂ of the transitions between bands is already over 1 at 0.3 eV, the lowest energy that is looked at, so no onset is given. A clear window, in which it stays under 1 just above the plasmon, is looked for only where the plasmon lies under 5 eV.", "At 633 nm, by axis, ε is −1.2 + 14i at 24° from a, 0.87 + 9.5i along b and 1.3 + 11i at 11° from c. Depending on the polarisation, the reflectance runs from 40 to 50%, a contrast of 11 points by the unrounded values.", "The absorption of a small sphere of it in water has no strong, clear peak between 0.5 and 5 eV, but rises to 45 μm² per μm³ by 5 eV. The sphere's plasmon needs ε₁ near −3.5 and a small ε₂.", "From 1.01 eV to 2.81 eV, ε₁ is negative for one polarisation and positive for another, and that is the widest of several such stretches. But to count as hyperbolic it has to be larger in size than ε₂ in both, and no such range is 0.05 eV wide. Within that stretch it comes nearest at 2.19 eV, where ε is −2.4 + 11i perpendicular to the bc plane and 1.8 + 8.1i along c."]}, "run_times": {"this_property": ["r²SCAN single point with independent-particle optics (12 atoms, 288 k-points, 144-point k-mesh for the optics, 152 bands, k·p interpolation between the k-points): 42 s on 16 vCPUs (Intel Xeon)."]}}